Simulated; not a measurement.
{"formula": "BaPtS6", "space_group": "P-1", "property": "band gap under pressure", "method": {"name": "r²SCAN+rVV10, from cells of slightly less and more volume with the shape and atoms relaxed, at 0 K", "program": "dft", "known_error": "In our tests of r²SCAN on nine mostly stiff crystals without moments, the gap's dE/d ln V was on average 1.0 eV from the measured one and its dE/dP 7 meV per GPa, though a soft crystal's error per GPa can be many times that."}, "notes": ["The slopes leave out spin–orbit coupling, which can change them.", "The remaining notes are on the crystal's structure and ground state.", "The gap in r²SCAN+rVV10 is typically 20 to 30% too narrow, by our tests."], "caution": "Some of these results are doubtful; see the notes after them.", "values": {"gap_slope_with_pressure_meV_per_GPa": -23.9, "gap_slope_with_log_volume_eV": 0.5, "least_direct_gap_slope_with_log_volume_eV": -0.49, "hydrostatic_bulk_modulus_GPa": 21.1}, "structure": {"cell": {"a": 5.566, "b": 5.915, "c": 7.54, "alpha": 107.57, "beta": 92.99, "gamma": 98.62}, "sites": [["Ba", "1a", 0, 0, 0], ["Pt", "1e", 0.5, 0.5, 0], ["S", "2i", 0.1267, 0.5593, 0.1222], ["S", "2i", 0.3304, 0.5397, 0.5507], ["S", "2i", 0.448, 0.7503, 0.8179]], "relaxed_in": "r²SCAN+rVV10", "starting_structure": "a calculated one from the Alexandria database"}, "ground_state": {"method": "r²SCAN+rVV10", "program": "dft", "energy_above_hull_meV_per_atom": 171, "band_gap_eV": 1.58, "band_gap_with_spin_orbit_eV": 1.59, "magnetic_order": "none"}, "notes_on_the_results": {"notes": ["With 2% less and more volume (steps of 0.02 in ln V), and the shape and atoms relaxed, the pressure changes by +0.43 and −0.41 GPa, which is a bulk modulus of 21.1 GPa. Each 1% of volume changes a by 0.20%, b by 0.30% and c by 0.73%, and the angles too.", "The r²SCAN+rVV10 gap changes by −12 meV when squeezed and by +8 meV when stretched, so dE/d ln V is 0.50 eV and dE/dP is −23.9 meV per GPa.", "The least direct gap changes by +12 meV when squeezed and by −7 meV when stretched, so its dE/d ln V is −0.49 eV and its dE/dP is 23.0 meV per GPa. The two sides differ, so that slope is rough.", "A slope of under 1 eV in the volume is within the method's error, so even its sign is unsure.", "The remaining notes are on the crystal's structure and ground state.", "Started from a learned potential's guess instead, DFT relaxes the crystal into another form, with space group P-1 and 26.86 Å³ per atom, which is 18 meV per atom lower, and which the energy above the hull doesn't count."]}, "run_times": {"this_property": ["r²SCAN+rVV10 relaxation in a fixed cell, 11 runs (8 atoms, 196 k-points): from 10 s (1 step) to 23 s (5 steps) on 16 vCPUs, summing to 3.0 min.", "r²SCAN+rVV10 single point with band energies, 3 runs (8 atoms, 45 k-points): from 7 s to 8 s (both of those: bands at 81 k-points) on 16 vCPUs (AMD EPYC), summing to 22 s.", "Together these used 54 vCPU-minutes."]}}